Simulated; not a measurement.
{"material": "P6₃/mmc Ru(10-10) on I4/mmm PbF₄(001)", "family": "metals on semiconductors and insulators", "design": {"substrate": "PbF4", "film": "Ru", "fit": 1}, "method": "One abrupt interface between two stoichiometric slabs in vacuum, at 0 K, with the film strained to the substrate. Indices are on the axes of each space group's standard setting. Each crystal was relaxed beforehand in r²SCAN+rVV10 in VASP. The learned potential PET-MAD ranked its faces and endings, and with D3 chose the arrangement, and but for magnetic metals and some other magnets set the film's thinning and inner displacements and each slab's far face, which DFT holds as they are. r²SCAN+rVV10 in our DFT code (PAW, 480 eV, dipole correction) relaxed up to 6 Å on each side of the interface, and the same atoms of each slab alone, for up to three pairs of endings. The values are those of the pair with the highest work of separation less the cost of its two cuts, which is the potential's less what the bare slabs gain in DFT. Band edges are those of the unstrained bulk crystals in HSE06, plus any spin–orbit shift from r²SCAN in VASP, lined up by the atoms' potentials in each slab's middle, and followed to the interface along any field there.", "check_against_measurements": {"summary": "The barriers were compared with published measurements on 249 pairs, whatever face was measured and with a pair's two barriers related by its measured gap, and were 0.45 eV off for electrons and 0.53 for holes (root mean square), with the largest misses on wide gaps. Their differences between two substrates under one metal beat predicting none, though for electrons only narrowly without the gaps of over 5 eV, but those between two metals on one substrate didn't: they were 0.44 eV off against 0.38, though 70% of those measured at 0.2 eV or more had the right sign. The works were compared with those of 62 pairs, mostly from liquid drops on ceramics or glass and then raised by 28% (the median by which the solid metals' calculated surface energies exceed their liquids' measured surface tensions), and were 0.76 J/m² too high on average, most of all on nitrides, SiC and diamond, and their differences were worse than predicting none (1.04 against 0.54 J/m²). The dipole is unchecked. Where two metals' barriers were calculated to differ by 0.65 eV or more, the measured difference was typically a third of that, so a ranking of metals is the calculation's, and may not hold in real contacts. The 25 electron barriers that were calculated at 0.6 eV or less, with 1.5 eV or more for holes, were 0.5 eV too low on average. About a fifth of the library was added after this comparison: most of its magnets, ordered alloys and semimetals, every crystal of over 24 atoms, and those with Pr, Nd or a noble gas. Eleven electron barriers with those metals, seven of them Cr's, were then 0.77 eV off, or 0.43 without Cr on BN, which was 2.2 eV too low. Three more were stopped unfinished.", "properties": {"electron barrier": {"bar": "missed, with an error in a change of substrate of 0.63 eV, against a bar of 0.40 and 1.31 for predicting no change", "least_change_taken_as_resolved": "0.65 eV"}, "hole barrier": {"bar": "missed, with an error in a change of substrate of 0.80 eV, against a bar of 0.40 and 1.71 for predicting no change", "least_change_taken_as_resolved": "0.8 eV"}}, "failed": {"a barrier's change between two metals on one substrate": "an error of 0.44 eV, against a bar of 0.40 and 0.38 for predicting no change", "work of separation": "an error in a change of 1.04 J/m², against a bar of 0.45 and 0.54 for predicting no change"}}, "known_limit": "Against measurements of liquid metals on crystals with a gap, this method's works of separation did worse than predicting no change. They are those of ideal, clean faces, and can be many times the measured ones, above all on diamond, SiC and nitrides. Our DFT code often warns that a k-mesh, which is shifted off Γ, lacks the crystal's symmetry. For 107 bulk crystals with that warning, the HSE06 gaps were within 0.1 eV of VASP's. Its effect on the slabs is untested.", "warnings": ["Nothing tests how far the two crystals would react in time, or whether this interface could be grown. Other faces, endings or oxygen contents can give very different values."], "caution": "Some of these results are doubtful; see the notes after them.", "substrate": {"formula": "PbF4", "space_group": "I4/mmm", "lattice_lengths_A": [4.281, 4.281, 7.691], "face": "(001)", "cells_in_the_ending": 1, "outer_planes_before_relaxing": "F, PbF₂ at 2.0 Å", "on_the_relaxed_bare_face": "each element's outermost atom lies at a depth of 0.0 Å for F and 2.0 Å for Pb", "hse06_gap_eV": 3.76, "r2scan_rvv10_gap_without_spin_orbit_coupling_eV": 2.58, "spin_orbit_coupling_included": true, "bare_ionisation_energy_eV": 12.17, "bare_electron_affinity_eV": 8.41}, "film": {"formula": "Ru", "space_group": "P6_3/mmc", "lattice_lengths_A": [2.699, 2.699, 4.267], "face": "(10-10)", "cells_in_the_ending": 1, "outer_planes_before_relaxing": "Ru, Ru at 0.8 Å, Ru at 2.3 Å", "note": "The lattice lengths are the unstrained crystal's, and the bare levels the strained film's.", "bare_work_function_eV": 4.93}, "fit": "5 cells of Ru(10-10) on 3 of PbF₄(001), with [0001] along [100], in 55.0 Å² and 125 atoms; the film is strained by +0.3% and −4.8% in the plane and +1.7% along its normal", "values": {"electron_barrier_eV": 0.09, "hole_barrier_eV": 3.67, "work_of_separation_J_per_m2": 3.52, "shortest_distance_across_A": 1.92, "interface_dipole_eV": -3.57}, "standard_errors": {"electron_barrier_eV": 0.2, "hole_barrier_eV": 0.2, "interface_dipole_eV": 0.2}, "definitions": {"electron_barrier_eV": "The substrate's conduction edge less the Fermi level.", "hole_barrier_eV": "The Fermi level less the substrate's valence edge.", "work_of_separation_J_per_m2": "The energy to part the interface into two relaxed slabs, with the film still strained.", "shortest_distance_across_A": "The shortest distance between an atom of the substrate and one of the film.", "interface_dipole_eV": "How far joining raises the film's levels against the substrate's, from where a common vacuum level puts them.", "standard_errors": "Rough allowances for tied endings, a field in a slab, charge in r²SCAN's bands or a semimetal's gap on the k-mesh. They aren't statistical, and leave out the method's own error."}, "search": ["the learned potential PET-MAD, with D3's dispersion, relaxed 32 placings, and has a work of separation of 3.42 J/m² for this one", "PbF₄ ends, before relaxing and in one cell of its face, in F, PbF₂ at 2.0 Å", "Ru ends, before relaxing and in one cell of its face, in Ru, Ru at 0.8 Å, Ru at 2.3 Å"], "other_endings": [], "bonding": "shortest distance across 1.92 Å (Ru–F, the film's atom first); contacts within 1.17 times their covalent radii and 0.7 Å of both atoms' shortest: Ru–F 25.5 per nm² at 1.92–2.34 Å", "structure": {"cell_A": [[4.281, 0.0, 0.0], [0.0, 12.842, 0.0], [0.0, 0.0, 44.8]], "symbols": "F Pb F F F F Pb F F F F Pb F F F F Pb F F F F Pb F F F F Pb F F F F Pb F F F F Pb F F F F Pb F F F F Pb F F F F Pb F F F F Pb F F F F Pb F F F F Pb F F F F Pb F F F Ru Ru Ru Ru Ru Ru Ru Ru Ru Ru Ru Ru Ru Ru Ru Ru Ru Ru Ru Ru Ru Ru Ru Ru Ru Ru Ru Ru Ru Ru Ru Ru Ru Ru Ru Ru Ru Ru Ru Ru Ru Ru Ru Ru Ru Ru Ru Ru Ru Ru", "substrate_atoms": 75, "positions_from_the_learned_potential_A": [[4.27, 0.0, 7.0], [4.28, 0.0, 8.96], [4.27, 2.14, 8.92], [2.14, 12.84, 8.92], [2.14, 2.14, 10.98], [0.0, 4.29, 10.93], [2.14, 2.14, 12.95], [2.14, 0.0, 12.95], [0.0, 2.14, 12.95], [0.0, 0.0, 14.82], [2.14, 2.14, 14.93], [0.0, 0.0, 16.8], [0.0, 2.14, 16.8], [2.14, 0.0, 16.8], [2.14, 2.14, 18.66], [4.28, 4.28, 18.78], [2.14, 2.14, 20.64], [2.14, 0.0, 20.64], [0.0, 2.14, 20.64], [1.34, 1.25, 22.44], [2.85, 3.03, 22.55], [0.16, 2.37, 23.98], [2.45, 4.82, 25.92], [2.45, 2.14, 25.86], [0.23, 8.59, 26.54], [4.27, 4.28, 7.0], [4.28, 4.28, 8.96], [4.27, 6.42, 8.92], [2.14, 4.28, 8.92], [2.14, 6.42, 10.98], [0.0, 8.57, 10.93], [2.14, 6.42, 12.95], [2.14, 4.28, 12.95], [0.0, 6.42, 12.95], [0.0, 4.28, 14.82], [2.14, 6.42, 14.93], [0.0, 4.28, 16.8], [0.0, 6.42, 16.8], [2.14, 4.28, 16.8], [2.14, 6.42, 18.66], [4.28, 8.56, 18.78], [2.14, 6.42, 20.64], [2.14, 4.28, 20.64], [0.0, 6.42, 20.64], [0.44, 4.69, 23.44], [2.23, 6.64, 22.71], [0.04, 6.72, 24.24], [2.35, 9.88, 25.82], [2.29, 7.26, 25.79], [0.23, 0.72, 26.55], [4.27, 8.56, 7.0], [4.28, 8.56, 8.96], [4.27, 10.7, 8.92], [2.14, 8.56, 8.92], [2.14, 10.7, 10.98], [0.0, 0.0, 10.93], [2.14, 10.7, 12.95], [2.14, 8.56, 12.95], [0.0, 10.7, 12.95], [0.0, 8.56, 14.82], [2.14, 10.7, 14.93], [0.0, 8.56, 16.8], [0.0, 10.7, 16.8], [2.14, 8.56, 16.8], [2.14, 10.7, 18.66], [4.28, 12.84, 18.78], [2.14, 10.7, 20.64], [2.14, 8.56, 20.64], [0.0, 10.7, 20.64], [4.21, 8.81, 23.24], [2.09, 10.75, 22.72], [4.21, 10.93, 24.32], [3.69, 0.09, 23.62], [2.37, 12.31, 25.88], [0.26, 3.55, 26.56], [3.79, 0.87, 37.8], [1.65, 12.43, 37.08], [3.79, 12.43, 35.55], [1.65, 11.14, 34.75], [3.79, 0.87, 33.18], [1.65, 12.43, 32.38], [3.79, 12.43, 30.81], [1.64, 11.14, 29.99], [3.77, 0.85, 28.51], [1.63, 12.4, 27.66], [3.79, 3.44, 37.8], [1.65, 2.15, 37.08], [3.79, 2.15, 35.55], [1.65, 0.87, 34.75], [3.79, 3.44, 33.18], [1.65, 2.16, 32.36], [3.79, 2.15, 30.79], [1.66, 0.87, 29.98], [3.78, 3.45, 28.51], [1.72, 2.15, 27.64], [3.79, 6.01, 37.8], [1.65, 4.72, 37.08], [3.79, 4.72, 35.55], [1.65, 3.44, 34.75], [3.79, 6.01, 33.18], [1.65, 4.72, 32.38], [3.79, 4.72, 30.81], [1.67, 3.44, 29.98], [3.76, 6.02, 28.52], [1.65, 4.76, 27.65], [3.79, 8.57, 37.8], [1.65, 7.29, 37.08], [3.79, 7.29, 35.55], [1.65, 6.01, 34.75], [3.79, 8.58, 33.18], [1.65, 7.29, 32.37], [3.79, 7.29, 30.8], [1.65, 6.01, 29.99], [3.79, 8.58, 28.52], [1.66, 7.28, 27.66], [3.79, 11.14, 37.8], [1.65, 9.86, 37.08], [3.79, 9.86, 35.55], [1.65, 8.57, 34.75], [3.79, 11.14, 33.18], [1.65, 9.86, 32.38], [3.79, 9.86, 30.81], [1.66, 8.58, 29.99], [3.75, 11.13, 28.52], [1.65, 9.87, 27.65]], "relaxed_positions_A": [[4.27, 0.0, 7.0], [4.28, 0.0, 8.96], [4.27, 2.14, 8.92], [2.14, 12.84, 8.92], [2.14, 2.14, 10.98], [0.0, 4.29, 10.93], [2.14, 2.14, 12.95], [2.14, 0.0, 12.95], [0.0, 2.14, 12.95], [0.0, 0.0, 14.82], [2.14, 2.14, 14.93], [0.0, 0.0, 16.8], [0.0, 2.14, 16.8], [2.14, 0.0, 16.8], [2.14, 2.14, 18.66], [4.28, 4.28, 18.78], [2.14, 2.14, 20.64], [2.14, 0.0, 20.64], [0.0, 2.14, 20.64], [1.32, 1.23, 22.42], [2.83, 3.0, 22.55], [0.18, 2.38, 23.95], [2.4, 4.86, 25.85], [2.44, 2.18, 25.86], [0.15, 8.67, 26.44], [4.27, 4.28, 7.0], [4.28, 4.28, 8.96], [4.27, 6.42, 8.92], [2.14, 4.28, 8.92], [2.14, 6.42, 10.98], [0.0, 8.57, 10.93], [2.14, 6.42, 12.95], [2.14, 4.28, 12.95], [0.0, 6.42, 12.95], [0.0, 4.28, 14.82], [2.14, 6.42, 14.93], [0.0, 4.28, 16.8], [0.0, 6.42, 16.8], [2.14, 4.28, 16.8], [2.14, 6.42, 18.66], [4.28, 8.56, 18.78], [2.14, 6.42, 20.64], [2.14, 4.28, 20.64], [0.0, 6.42, 20.64], [0.43, 4.72, 23.23], [2.26, 6.66, 22.74], [0.04, 6.68, 24.18], [2.28, 9.93, 25.75], [2.24, 7.29, 25.76], [0.22, 0.75, 26.46], [4.27, 8.56, 7.0], [4.28, 8.56, 8.96], [4.27, 10.7, 8.92], [2.14, 8.56, 8.92], [2.14, 10.7, 10.98], [0.0, 0.0, 10.93], [2.14, 10.7, 12.95], [2.14, 8.56, 12.95], [0.0, 10.7, 12.95], [0.0, 8.56, 14.82], [2.14, 10.7, 14.93], [0.0, 8.56, 16.8], [0.0, 10.7, 16.8], [2.14, 8.56, 16.8], [2.14, 10.7, 18.66], [4.28, 12.84, 18.78], [2.14, 10.7, 20.64], [2.14, 8.56, 20.64], [0.0, 10.7, 20.64], [4.26, 8.78, 23.21], [2.12, 10.76, 22.75], [4.14, 10.91, 24.26], [3.66, 0.13, 23.61], [2.36, 12.35, 25.85], [0.23, 3.63, 26.47], [3.78, 0.89, 37.77], [1.64, 12.45, 37.06], [3.78, 12.45, 35.53], [1.64, 11.16, 34.72], [3.78, 0.89, 33.15], [1.64, 12.45, 32.33], [3.77, 12.45, 30.76], [1.64, 11.16, 29.94], [3.79, 0.89, 28.46], [1.61, 12.43, 27.62], [3.78, 3.46, 37.77], [1.64, 2.17, 37.06], [3.78, 2.17, 35.53], [1.64, 0.89, 34.72], [3.78, 3.46, 33.15], [1.64, 2.17, 32.32], [3.78, 2.18, 30.75], [1.65, 0.9, 29.93], [3.8, 3.47, 28.46], [1.66, 2.18, 27.61], [3.78, 6.03, 37.77], [1.64, 4.74, 37.06], [3.78, 4.74, 35.53], [1.64, 3.46, 34.72], [3.78, 6.03, 33.15], [1.64, 4.74, 32.33], [3.78, 4.74, 30.76], [1.65, 3.45, 29.93], [3.77, 6.04, 28.48], [1.63, 4.77, 27.61], [3.78, 8.59, 37.77], [1.64, 7.31, 37.06], [3.78, 7.31, 35.53], [1.64, 6.03, 34.72], [3.78, 8.6, 33.15], [1.64, 7.31, 32.33], [3.77, 7.31, 30.76], [1.65, 6.03, 29.94], [3.81, 8.6, 28.45], [1.62, 7.31, 27.62], [3.78, 11.16, 37.77], [1.64, 9.88, 37.06], [3.78, 9.88, 35.53], [1.64, 8.59, 34.72], [3.78, 11.16, 33.15], [1.64, 9.88, 32.33], [3.77, 9.88, 30.76], [1.66, 8.6, 29.93], [3.76, 11.16, 28.48], [1.61, 9.88, 27.6]], "largest_force_eV_per_A": 0.064}, "notes_on_the_results": {"warnings": ["The Fermi level has reached r²SCAN's own conduction band, whose carriers hold it back, so the barriers are less sure. The edges are read just behind the relaxed atoms.", "The joined cell has rearranged, moving an atom of F in PbF₄ by 5.0 Å, and another search could end elsewhere.", "The crystals have begun to react or mix, and the values include that. These atoms have lost at least half of their shortest bonds to their own crystal, and are bonded to the other: 8 F of PbF₄ (from Pb to Ru).", "The calculated cell of PbF₄ differs in shape from its measured one by over 5%, so the fit and the strains may not be the real crystal's."]}, "run_times": ["structure search with the learned potential PET-MAD and D3 (125 atoms): 554 s on 16 vCPUs (AMD EPYC).", "r²SCAN+rVV10 potentials and edges of a bulk crystal in our DFT code (5 atoms): 5 s on 16 vCPUs (AMD EPYC).", "HSE06 band edges of a bulk crystal in our DFT code (5 atoms): 6 s on 16 vCPUs (AMD EPYC).", "r²SCAN+rVV10 relaxation of a slab in our DFT code, 3 runs (50 to 125 atoms): 93 to 845 s each on 16 vCPUs (Intel Xeon).", "r²SCAN+rVV10 single point of a slab in our DFT code (125 atoms): 207 s on 60 vCPUs (Intel Xeon).", "r²SCAN+rVV10 single point of a slab in our DFT code, 2 runs (50 to 75 atoms): 118 to 151 s each on 16 vCPUs (Intel Xeon)."]}